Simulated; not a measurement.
{"formula": "Cu2WS4", "space_group": "P-42m", "property": "Seebeck coefficient against doping and temperature", "of": {"carriers": "holes"}, "method": {"name": "Boltzmann equation at a constant relaxation time, on HSE06's bands with spin–orbit coupling, as our own script fitted them to its levels and r²SCAN's", "program": "The DFT code and BoltzTraP2 26.3.1", "known_error": "In our only tests with gaps over 1 eV in r²SCAN, on three oxides and TiCoSb, whose gaps reach 2.2 eV, it fell short of all 14 measured coefficients, typically by a third."}, "notes": ["BoltzTraP2 interpolated the bands from 147 k-points that symmetry leaves distinct, and misses further points near the edges by about 1 meV.", "Each mass is that of one parabolic band with as many holes and the same conductivity or Seebeck coefficient.", "The values without an axis are for grains of all orientations side by side.", "While one sign of carrier conducts, the coefficient depends on how the relaxation time changes with energy, and not on its length. The second set of values has scattering in proportion to the density of states, which in doped crystals missed measurements by more, nearly always falling short, and sometimes had the wrong sign.", "Doping only moves the Fermi level in the static crystal's bands, which is crude at 10²¹ per cm³. Phonon drag and polarons are left out, and whether the crystal can be so doped or so heated isn't calculated.", "The remaining notes are on the crystal's structure and ground state.", "r²SCAN+rVV10 puts Cu's and Ag's filled d levels too high, so such a compound's gap is typically 0.6 to 1.1 eV too narrow, and can close."], "caution": "Some of these results are doubtful; see the notes after them.", "values": {"net_doping_per_cm3": [1e+18, 1e+19, 1e+20, 1e+21], "seebeck_coefficient_microvolt_per_K": {"300 K": [585, 389, 208, 88], "600 K": [706, 508, 314, 142], "900 K": [761, 563, 366, 179]}, "seebeck_coefficient_with_scattering_by_density_of_states_microvolt_per_K": {"300 K": [493, 299, 127, 45], "600 K": [613, 415, 226, 86], "900 K": [682, 484, 290, 121]}, "seebeck_coefficient_by_axis_microvolt_per_K": {"a": {"300 K": [598, 402, 223, 94], "600 K": [720, 522, 328, 149], "900 K": [772, 574, 377, 186]}, "c": {"300 K": [566, 370, 186, 72], "600 K": [677, 479, 286, 123], "900 K": [736, 538, 341, 159]}}, "conductivity_over_relaxation_time_1e18_per_ohm_m_s": {"300 K": [0.026, 0.26, 2.5, 23], "600 K": [0.023, 0.23, 2.3, 21], "900 K": [0.021, 0.21, 2.1, 19]}, "conductivity_over_relaxation_time_by_axis_1e18_per_ohm_m_s": {"a": {"300 K": [0.023, 0.23, 2.3, 25], "600 K": [0.023, 0.23, 2.3, 23], "900 K": [0.022, 0.22, 2.2, 21]}, "c": {"300 K": [0.032, 0.32, 3.0, 20], "600 K": [0.024, 0.24, 2.3, 18], "900 K": [0.019, 0.19, 1.8, 15]}}, "fermi_level_below_the_valence_band_top_eV": {"300 K": [-0.1, -0.04, 0.03, 0.15], "600 K": [-0.28, -0.16, -0.03, 0.13], "900 K": [-0.48, -0.3, -0.12, 0.09]}, "conductivity_mass_in_electron_masses": {"300 K": [1.1, 1.1, 1.1, 1.2], "600 K": [1.2, 1.2, 1.2, 1.3], "900 K": [1.4, 1.4, 1.4, 1.5]}, "seebeck_mass_in_electron_masses": {"300 K": [2.0, 2.1, 2.2, 3.1], "600 K": [2.6, 2.6, 2.6, 2.8], "900 K": [2.7, 2.7, 2.7, 2.7]}, "highest_power_factor_over_relaxation_time_1e10_W_per_m_K2_s": {"300 K": 18, "600 K": 43, "900 K": 61}, "doping_at_that_power_factor_per_cm3": {"300 K": 8e+20, "600 K": 9e+20, "900 K": 1e+21}, "seebeck_coefficient_at_that_power_factor_microvolt_per_K": {"300 K": 101, "600 K": 150, "900 K": 179}, "gap_of_these_bands_eV": 2.14}, "structure": {"cell": {"a": 5.384, "c": 5.188}, "sites": [["Cu", "2e", 0.5, 0, 0], ["W", "1a", 0, 0, 0], ["S", "4n", 0.2394, 0.2394, 0.2487]], "relaxed_in": "r²SCAN+rVV10", "starting_structure": "a calculated one from the Materials Project"}, "ground_state": {"method": "r²SCAN+rVV10", "program": "dft", "energy_above_hull_meV_per_atom": 46, "magnetic_order": "none"}, "notes_on_the_results": {"notes": ["The bands are r²SCAN's, corrected by a fit to HSE06's own levels at 50 k-points. Near the edges the fit misses a point that is left out of it by about 4 meV, on average.", "The bands have a gap of 2.14 eV, against a gap of 1.44 eV in r²SCAN with spin–orbit coupling.", "Within 0.3 eV of their top, the valence bands have maxima at A (one valley) and at A (one valley, 0.02 eV lower). Valleys with a barrier of under 15 meV between them count as one.", "The highest power factor is sought among the dopings of 10¹⁷ to 10²¹ per cm³ that give the coefficient the carriers' own sign, and leave the Fermi level within 0.5 eV of the gap. At 900 K it is still rising at one of those limits.", "The remaining notes are on the crystal's structure and ground state.", "Another structure of this formula, a measured one (COD 7117863) in space group I-42m, lies 7 meV per atom below the crystal."]}, "run_times": {"this_property": ["r²SCAN single point, 2 runs (7 atoms): 8 s (54 k-points) and 13 s (250 k-points) on 4 vCPUs (AMD EPYC).", "r²SCAN single point with band energies, 2 runs (7 atoms, 54 k-points): 7 s (bands at 28 k-points) and 11 s (bands at 59 k-points) on 4 vCPUs (AMD EPYC).", "r²SCAN+SOC single point with band energies, 2 runs (7 atoms, 54 k-points): 9 s (bands at 36 k-points) and 19 s (bands at 115 k-points) on 16 vCPUs (AMD EPYC).", "r²SCAN+SOC single point with band energies, 4 runs (7 atoms, 54 k-points): from 12 s (bands at 4 k-points) to 17 s (bands at 20 k-points) on 4 vCPUs (AMD EPYC), summing to 57 s.", "Gaussian-process model of a hybrid's correction to the bands, 3 runs: 1 s each on 4 vCPUs (Intel Xeon), summing to 3 s.", "HSE06+SOC single point with band energies, 2 runs (7 atoms, 36 k-points, light settings): 70 s (bands at 18 k-points) and 1.8 min (bands at 23 k-points) on 16 vCPUs (AMD EPYC).", "BoltzTraP2, band interpolation and Boltzmann transport (7 atoms, 14 bands, 147 irreducible k-points): 6 s on 4 vCPUs (Intel Xeon).", "BoltzTraP2, band interpolation and search for valleys (7 atoms, 14 bands, 147 irreducible k-points): 3 s on 4 vCPUs (Intel Xeon).", "Together these used 62 vCPU-minutes."]}}